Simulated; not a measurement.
{"formula": "MgV2Cl6", "space_group": "C2/m", "property": "one free layer's structure and bands, and the energy to peel it off the crystal", "method": {"name": "r²SCAN+U+rVV10 (U = 1 eV on V), with HSE06 for the gap that is marked so", "program": "dft", "known_error": "Layers with moments or a Hubbard U are all but untested against measurement, and in our tests of r²SCAN+rVV10 on others its exfoliation energies lay within the wide scatter of measurements for three crystals and 35% under the one measurement for a fourth, the gaps of 11 monolayers were on average a fifth narrower than tunnelling spectra give on a substrate (which itself narrows them), and the ionisation energies of three dichalcogenides were within 0.15 eV of the usual values on a substrate, so that with the narrow gaps their affinities came out 0.4 to 0.6 eV too large, while wide-gap BN's ionisation energy was 1.5 eV too small. Those tests were all without HSE06."}, "notes": ["The gap is called direct or indirect in the zone of the layer's magnetic cell.", "Here k is in the reciprocal vectors of the layer's cell.", "The layer's gap and levels depend on the Hubbard U, and on the program: in our tests on three such layers, two programs' gaps differed by 0.03 to 0.5 eV.", "The layer's values leave out spin–orbit coupling.", "The free layer keeps the order of spins that it has within the crystal, and no other was tried.", "The crystal's spins or orbitals distort it. The bulk structure given here averages that out, but the layer keeps it, and its strain and contacts are counted from the distorted crystal.", "The shortest contact between the crystal's layers is Cl–Cl.", "The layer was relaxed with about 14 Å of vacuum between its images, keeping its symmetry, and wasn't tested for distortions or unstable vibrations. Its cell is converged to about 0.3% by its stress, with any steps made between relaxations in fixed cells.", "The space group and the ground state are the bulk crystal's, as are the sizes of the errors in the later notes, though their warnings about the method hold for the layer too.", "The remaining notes are on the crystal's structure and ground state.", "In our tests on five chlorides and bromides, the gap in r²SCAN with a U was up to 1.5 eV too narrow.", "r²SCAN+U+rVV10 can choose the wrong magnetic order, or give one to a crystal that really has none."], "caution": "Some of these results are doubtful; see the notes after them.", "values": {"exfoliation_energy_meV_per_Å2": 12.7, "exfoliation_energy_meV_per_atom": 47, "layer_band_gap_eV": 3.37, "layer_gap_is_direct": null, "layer_least_direct_gap_eV": 3.39, "layer_least_direct_gap_at": "a point near k = (0.5, −0.25)", "layer_band_gap_hse06_eV": 4.44, "layer_ionisation_energy_eV": 6.09, "layer_electron_affinity_eV": 2.73, "layer_magnetic_order": "antiferromagnetic", "layer_thickness_between_outermost_nuclei_Å": 2.78, "layer_strain_when_freed_percent": 0.0, "layer_spacing_in_the_crystal_Å": 5.8, "shortest_contact_between_layers_Å": 3.68}, "structure": {"free_layer": {"layer_group_in_its_standard_setting": "p-1", "cell": {"a": 7.172, "b": 9.573, "gamma": 101.2}, "columns": ["element", "x", "y", "height_Å", "moment_within_its_sphere_μB"], "atoms": [["Mg", 0.0, 0.0, 0.0, 0.0], ["Mg", 0.5, 0.0, 0.0, 0.0], ["V", 0.1633, 0.6658, 0.0, 2.48], ["V", 0.3367, 0.3342, 0.0, 2.48], ["V", 0.6633, 0.6658, 0.0, -2.48], ["V", 0.8367, 0.3342, 0.0, -2.48], ["Cl", 0.1148, 0.4454, -1.39, 0.0], ["Cl", 0.6148, 0.4454, -1.39, 0.0], ["Cl", 0.4426, 0.7781, -1.385, 0.0], ["Cl", 0.9426, 0.7781, -1.385, 0.0], ["Cl", 0.2791, 0.1121, -1.377, 0.0], ["Cl", 0.7791, 0.1121, -1.377, 0.0], ["Cl", 0.2209, 0.8879, 1.377, 0.0], ["Cl", 0.7209, 0.8879, 1.377, 0.0], ["Cl", 0.0574, 0.2219, 1.385, 0.0], ["Cl", 0.5574, 0.2219, 1.385, 0.0], ["Cl", 0.3852, 0.5546, 1.39, 0.0], ["Cl", 0.8852, 0.5546, 1.39, 0.0]], "relaxed_in": "r²SCAN+U+rVV10 (U = 1 eV on V)"}, "bulk_crystal": {"cell": {"a": 13.212, "b": 3.586, "c": 8.519, "beta": 104.42}, "sites": [["Mg", "2a", 0, 0, 0], ["V", "4i", 0.3331, 0, 0.666], ["Cl", "4i", 0.0319, 0, 0.3017], ["Cl", "4i", 0.3019, 0, 0.3652], ["Cl", "4i", 0.3654, 0, 0.9676]], "relaxed_in": "r²SCAN+U+rVV10 (U = 1 eV on V)", "starting_structure": "a calculated one from the Alexandria database"}}, "ground_state": {"method": "r²SCAN+U+rVV10", "program": "dft", "energy_above_hull_meV_per_atom": 0, "magnetic_order": "antiferromagnetic"}, "notes_on_the_results": {"notes": ["The layer's gap comes out indirect, with its valence top at a point near k = (0.5, −0.24) and its conduction bottom at k = (0, 0.5), but by under 0.1 eV, too little for the method to settle.", "In HSE06, by the DFT code, at the same positions and without spin–orbit coupling, the layer's gap is 4.44 eV. The crystal's gap in HSE06 is 4.36 eV.", "The cell given is the layer's magnetic one, with 2 times the area of its chemical cell.", "The remaining notes are on the crystal's structure and ground state.", "In its magnetic order, a distortion strains the crystal by up to 0.4% and shifts atoms by up to 0.02 Å, which is averaged out in the structure that is given."]}, "run_times": {"this_property": ["r²SCAN+U+rVV10 single point, 9 runs (18 atoms, spin-polarised): from 13 s to 36 s (both of those: 60 k-points) on 16 vCPUs (Intel Xeon), summing to 3.4 min.", "r²SCAN+U+rVV10 relaxation in a fixed cell, 4 runs (18 atoms, 12 k-points, spin-polarised, cell with vacuum): from 28 s (3 steps) to 37 s (4 steps) on 16 vCPUs (Intel Xeon), summing to 2.2 min.", "r²SCAN+U+rVV10 single point with band energies, 2 runs (18 atoms, 12 k-points, spin-polarised, cell with vacuum): 71 s (bands at 42 k-points) and 81 s (bands at 44 k-points) on 16 vCPUs (Intel Xeon).", "HSE06 single point with band energies (18 atoms, 6 k-points, bands at 3 k-points, spin-polarised, cell with vacuum): 78 s on 32 vCPUs (Intel Xeon).", "HSE06 single point with band energies (18 atoms, 18 k-points, bands at 4 k-points, spin-polarised): 95 s on 16 vCPUs (Intel Xeon).", "Together these used 3.3 vCPU-hours."]}}